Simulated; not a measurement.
{"formula": "In(HF2)F2", "space_group": "C2/c", "property": "effective masses", "method": {"name": "r²SCAN+rVV10 without spin–orbit coupling or phonons, as the bare bands' conductivity masses, averaged over each edge's carriers at 300 K", "program": "The DFT code and BoltzTraP2 26.3.1", "known_error": "We have no test on bands as narrow as its holes', whose masses depend strongly on the functional, and whose real carriers often hop as small polarons, while in our tests the electrons' masses of 12 semiconductors were 8% off HSE06's."}, "notes": ["A carrier's mass is the harmonic mean over directions.", "The distance to the next band is the least at one k-point, among the states within 0.1 eV of the edge.", "Values are capped at 50 mₑ. A heavier mass is only rough, and the interpolation's noise can make it far too light.", "The remaining notes are on the crystal's structure and ground state.", "The gap of a halide in r²SCAN+rVV10 is typically 25 to 35% too narrow, by our tests."], "caution": "The crystal's structure or ground state is in some doubt; see the notes after the results.", "values": {"electron_mass_mₑ": 0.56, "electron_masses_by_direction_mₑ": {"at 19° from a": 0.48, "at 19° from the normal to the ab plane": 0.6, "along b": 0.63}, "electron_mass_within_layers_mₑ": 0.53, "electron_density_of_states_mass_mₑ": 0.55, "effective_density_of_conduction_states_at_300_K_per_cm3": 1e+19, "conduction_bottom_at": "Γ", "distance_to_the_next_conduction_band_eV": 2.95, "hole_mass_mₑ": 3.6, "hole_masses_by_direction_mₑ": {"along a": 1.3, "normal to the ab plane": 29, "along b": "over 50"}, "hole_mass_within_layers_mₑ": 2.4, "hole_density_of_states_mass_mₑ": 16, "effective_density_of_valence_states_at_300_K_per_cm3": 1.7e+21, "valence_top_at": "Γ", "distance_to_the_next_valence_band_eV": 0.0}, "structure": {"cell": {"a": 5.371, "b": 11.937, "c": 5.314, "beta": 125.44}, "sites": [["In", "4e", 0, 0.0816, 0.25], ["H", "4e", 0, 0.6905, 0.25], ["F", "8f", 0.2368, 0.0542, 0.7219], ["F", "8f", 0.196, 0.3039, 0.7239]], "relaxed_in": "r²SCAN+rVV10", "starting_structure": "a calculated one from the Alexandria database"}, "ground_state": {"method": "r²SCAN+rVV10", "program": "dft", "energy_above_hull_meV_per_atom": 68, "magnetic_order": "none"}, "notes_on_the_results": {"notes": ["Holes, whose edge lies at Γ: 1.26 mₑ along a, 28.9 normal to the ab plane and 1300 along b, with a harmonic mean of 3.62. Within the layers the mass runs from 1.26 mₑ along a to 28.9 normal to the ab plane, with a harmonic mean of 2.42. Their density-of-states mass, with all bands and valleys, is 16.3 mₑ. At the edge's own wavevector, the next band lies 0.17 eV lower. Among the states within 0.1 eV of the edge, that vertical distance falls to zero.", "The remaining notes are on the crystal's structure and ground state.", "The crystal's relaxation moved far from the starting structure."]}, "run_times": {"this_property": ["r²SCAN+rVV10 single point with band energies, 5 runs (12 atoms, 72 k-points): from 7 s (bands at 124 k-points) to 20 s (bands at 292 k-points) on 16 vCPUs (Intel Xeon), summing to 62 s.", "r²SCAN+rVV10 single point with band energies (12 atoms, 72 k-points, bands at 1 k-point): 8 s on 4 vCPUs (Intel Xeon).", "BoltzTraP2, band interpolation and Boltzmann transport (12 atoms, 6 bands, 647 irreducible k-points): 9 s on 4 vCPUs (Intel Xeon).", "Together these used 18 vCPU-minutes."]}}